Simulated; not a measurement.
{"formula": "Fe2Al9Si4O24", "space_group": "C2/m", "property": "altermagnetism and spin splitting", "method": {"name": "r²SCAN+U (U = 2.5 eV on Fe)", "program": "dft", "known_error": "Its classing of a given order agreed with a second analysis for all 137 antiferromagnets in our tests, so it is as sure as the calculated order and structure."}, "notes": ["The remaining notes are on the crystal's structure and ground state.", "In our tests on oxides, the gap in r²SCAN with a U missed measured ones by 0.5 eV on average, and was about as often too wide as too narrow.", "r²SCAN+U can choose the wrong magnetic order, or give one to a crystal that really has none."], "structure": {"cell": {"a": 7.791, "b": 16.629, "c": 5.648, "beta": 90.62}, "sites": [["Fe", "4i", 0.3839, 0, 0.2557], ["Al", "2a", 0, 0, 0], ["Al", "4g", 0, 0.3238, 0], ["Al", "4h", 0, 0.3233, 0.5], ["Al", "8j", 0.2394, 0.087, 0.7369], ["Si", "8j", 0.133, 0.1646, 0.2429], ["O", "4i", 0.2333, 0, 0.9664], ["O", "4i", 0.2629, 0, 0.537], ["O", "8j", 0.0004, 0.088, 0.768], ["O", "8j", 0.0214, 0.2485, 0.25], ["O", "8j", 0.0213, 0.3986, 0.2482], ["O", "8j", 0.2439, 0.3384, 0.9887], ["O", "8j", 0.2465, 0.339, 0.5183]], "relaxed_in": "r²SCAN+U (U = 2.5 eV on Fe)", "starting_structure": "a calculated one from the Alexandria database"}, "values": {"is_altermagnet": false, "largest_spin_moment_within_a_sphere_μB": 3.54}, "ground_state": {"method": "r²SCAN+U", "program": "dft", "energy_above_hull_meV_per_atom": 13, "magnetic_order": "antiferromagnetic"}, "notes_on_the_results": {"notes": ["In the calculated order, spins are parallel out to 3.28 Å, and opposed in all of the Fe–Fe pairs at 3.42 Å. The real crystal's pattern can be another.", "It isn't an altermagnet, since a translation takes one spin's atoms to the other's, which makes the two spins' bands the same at every k-point. None of the orders that were searched is one."]}}